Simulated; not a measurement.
{"formula": "CoSc7I12", "space_group": "R-3", "property": "surface energy and band edges", "of": {"face": "(1 3 -4 1)", "terminations": ["I (out of ScI), with ScI (out of Sc2I) at 1.83 Å, I at 2.04 Å, Sc (out of Sc2I) at 2.68 Å, I at 3.16 Å, ScI at 3.38 Å, Co at 3.91 Å, I at 4.17 Å, Sc (out of ScI) at 4.42 Å and I at 4.94 Å beneath it as cut", "I, with I (out of ScI) at 0.20 Å, I at 1.01 Å, I at 1.78 Å, ScI (out of Sc2I) at 2.03 Å, I at 2.24 Å, Sc at 2.43 Å, Sc (out of Sc2I) at 2.88 Å, I at 3.07 Å, I at 3.36 Å, ScI at 3.58 Å, I at 3.84 Å, Co at 4.11 Å, I at 4.37 Å, Sc (out of ScI) at 4.62 Å and I at 4.85 Å beneath it as cut"]}, "method": {"name": "r²SCAN+rVV10 on a slab", "program": "dft"}, "notes": ["The cut isn't flat, but goes round some atoms.", "The cut breaks 8.3 Sc–I (3.01 to 3.35 Å) bonds per nm², for the two new faces together.", "The slab's two sides differ, so its energy and stress are their means, and any pair of numbers is in the order of the terminations.", "The slab is bare and stoichiometric. A learned potential (PET-OMat) chose its cut.", "The values leave out spin–orbit coupling."], "caution": "Some of these results are doubtful; see the notes after them.", "structure": {"cell": {"a": 14.811, "c": 10.218}, "sites": [["Co", "3a", 0, 0, 0], ["Sc", "3b", 0, 0, 0.5], ["Sc", "18f", 0.0426, 0.1513, 0.8673], ["I", "18f", 0.0216, 0.5877, 0.6611], ["I", "18f", 0.0513, 0.1779, 0.3359]], "relaxed_in": "r²SCAN+rVV10", "starting_structure": "a calculated one from the Materials Project", "slab": {"atoms": 120, "thickness_A": 20.2, "surface_cell": {"a": 10.93, "b": 17.99, "gamma": 78.2}}}, "values": {"mean_surface_energy_J_per_m2": null, "ionisation_energy_eV": null, "electron_affinity_eV": null}, "ground_state": {"method": "r²SCAN+rVV10", "program": "dft", "energy_above_hull_meV_per_atom": 0, "magnetic_order": "none"}, "notes_on_the_results": {"notes": ["As cut, the slab seems to have an electric field inside, from a polar cut or from charge that passes between its sides, and it wasn't relaxed. Another termination of this face needn't have one. Such a field tilts a slab's levels, and makes its energy depend on its thickness. So its figures are unreliable, and none is given as a value.", "The remaining notes are on the crystal's structure and ground state.", "The ground state's band edges weren't searched for again with spin–orbit coupling, so its gap with that may be too wide.", "In r²SCAN+rVV10, a gap as narrow as this crystal's is often half the real one, or less."], "on_the_method": {"known_error": "None applies, since it gives no value."}}, "run_times": {"this_property": ["The learned potential PET-OMat, first guess at the structure, which DFT may not use (20 atoms): 8 s on 4 vCPUs (Intel Xeon).", "The learned potential PET-OMat, screening and relaxations of candidate slabs, 4 runs (at most 128 atoms): from 88 s (1 face) to 6.3 min (15 faces) on 16 vCPUs, summing to 11 min.", "r²SCAN+rVV10 relaxation in a fixed cell, 4 runs (cell with vacuum): from 52 s (40 atoms, 9 k-points, 4 steps) to 2.9 min (100 atoms, 6 k-points, 5 steps) on 16 vCPUs, summing to 7.1 min.", "r²SCAN+rVV10 single point, 16 runs: from 19 s (40 atoms, 4 k-points, cell with vacuum) to 7.2 min (120 atoms, 6 k-points, cell with vacuum) on 16 vCPUs, summing to 35 min.", "r²SCAN+rVV10 single point, 4 runs (120 atoms, 20 k-points, cell with vacuum): 9.8 to 20 min each on 32 vCPUs (Intel Xeon), summing to 56 min.", "r²SCAN+rVV10 single point with band energies, 2 runs (bands at 14 k-points, cell with vacuum): 2.0 min (60 atoms, 12 k-points) and 5.0 min (100 atoms, 6 k-points) on 16 vCPUs.", "r²SCAN+rVV10 single point with band energies, 2 runs (20 atoms, bands at 1 k-point): 16 s (3×3×3 k-mesh) and 19 s (28 k-points) on 4 vCPUs (AMD EPYC).", "HSE06 single point with band energies (20 atoms, 3×3×3 k-mesh, bands at 4 k-points): 53 s on 32 vCPUs (Intel Xeon).", "HSE06 single point (20 atoms, 3×3×3 k-mesh): 29 s on 32 vCPUs (AMD EPYC).", "HSE06 single point, 2 runs (4 k-points, cell with vacuum): 1.8 min (40 atoms) and 8.1 min (60 atoms) on 16 vCPUs (AMD EPYC).", "Together these used 49 vCPU-hours.", "These runs were for 6 cuts of its faces together."]}}